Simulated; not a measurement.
{"formula": "BaFe2Se3", "space_group": "Pmc2_1", "property": "band gap and magnetic moments under pressure", "method": {"name": "r²SCAN+rVV10, from cells of slightly less and more volume with the shape and atoms relaxed, at 0 K", "program": "dft", "known_error": "In our tests of r²SCAN on nine mostly stiff crystals without moments, the gap's dE/d ln V was on average 1.0 eV from the measured one and its dE/dP 7 meV per GPa, though a soft crystal's error per GPa can be many times that, and those tests say nothing of a magnet's slopes."}, "notes": ["The remaining notes are on the crystal's structure and ground state.", "Without a U, the gap in r²SCAN+rVV10 of a compound with moments on an open d shell can be several times too narrow.", "r²SCAN+rVV10 can choose the wrong magnetic order, or give one to a crystal that really has none."], "values": {"gap_slope_with_pressure_meV_per_GPa": -38.6, "gap_slope_with_log_volume_eV": 1.49, "least_direct_gap_slope_with_log_volume_eV": 1.36, "log_moment_slope_with_log_volume": 0.2, "hydrostatic_bulk_modulus_GPa": 38.8}, "measured": ["The measured bulk modulus is 33 ± 2 GPa, by x-ray diffraction under pressure, on a powder (Svitlyk et al., arXiv:1808.03952, 2018).", "A bulk modulus that is fitted to volumes under pressure depends on how fast the fit lets it rise with pressure, and can be off by several per cent. At room temperature it also tends to lie below its value at 0 K.", "Measured on BaFe2Se3 (Pnma): bulk modulus 33 GPa (powder, synchrotron X-ray diffraction in a diamond anvil cell with helium)."], "structure": {"cell": {"a": 5.374, "b": 9.146, "c": 12.08}, "sites": [["Ba", "2a", 0, 0.2239, 0], ["Ba", "2b", 0.5, 0.2711, 0.3681], ["Fe", "4c", 0.2638, 0.1114, 0.6797], ["Fe", "4c", 0.2647, 0.3971, 0.6956], ["Se", "2a", 0, 0.0608, 0.2775], ["Se", "2a", 0, 0.2676, 0.5656], ["Se", "2a", 0, 0.4838, 0.3292], ["Se", "2b", 0.5, 0.0115, 0.0403], ["Se", "2b", 0.5, 0.2396, 0.8267], ["Se", "2b", 0.5, 0.4248, 0.093]], "relaxed_in": "r²SCAN+rVV10", "starting_structure": "a measured one from the Crystallography Open Database"}, "ground_state": {"method": "r²SCAN+rVV10", "program": "dft", "energy_above_hull_meV_per_atom": 0, "band_gap_eV": 1.03, "magnetic_order": "antiferromagnetic"}, "notes_on_the_results": {"notes": ["With 2% less and more volume (steps of 0.02 in ln V), and the shape and atoms relaxed, in the same magnetic order, the pressure changes by +0.82 and −0.73 GPa, which is a bulk modulus of 38.8 GPa. Each 1% of volume changes a by 0.15%, b by 0.32% and c by 0.53%.", "The r²SCAN+rVV10 gap changes by −31 meV when squeezed and by +29 meV when stretched, so dE/d ln V is 1.49 eV and dE/dP is −38.6 meV per GPa.", "The least direct gap changes by −28 meV when squeezed and by +26 meV when stretched, so its dE/d ln V is 1.36 eV and its dE/dP is −35.1 meV per GPa.", "The integral of the spin density's size, which is 1.22 μB per atom, changes by −0.41% when squeezed and by +0.37% when stretched, so d ln m/d ln V is 0.20.", "The remaining notes are on the crystal's structure and ground state.", "The crystal's relaxation began in space group Pnma with 24 atoms in the primitive cell, and didn't keep that symmetry."]}, "run_times": {"this_property": ["r²SCAN+rVV10 relaxation in a fixed cell, 6 runs (48 atoms, 36 k-points, spin-polarised): from 3.7 min (3 steps) to 5.4 min (6 steps) on 16 vCPUs (Intel Xeon), summing to 26 min.", "r²SCAN+rVV10 single point with band energies, 3 runs (48 atoms, 36 k-points, bands at 17 k-points, spin-polarised): 3.0 to 4.6 min each on 16 vCPUs (Intel Xeon), summing to 12 min.", "Together these used 9.9 vCPU-hours."]}}